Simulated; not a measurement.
{"formula": "LiOsO4", "space_group": "P2/c", "property": "Bader charges", "method": {"name": "r²SCAN, with Bader's analysis of the density", "program": "our DFT code", "known_error": "In our tests on over 100 crystals, our DFT code's and VASP's mean charges of an element differed by 0.01 e in the median, and by about 0.3 e at most, in perchlorates, where our DFT code's match a calculation with all the electrons."}, "notes": ["Sites are numbered by element in the order of the structure's list, and are given only where an element's atoms differ by 0.05 e or more.", "A Bader charge is not an oxidation state: in a salt it's usually smaller, and in an alloy it also counts how the atoms share the space.", "Our own script averages the atoms' charges, and gives any maximum of the density on a bond between two like atoms of a non-metal or metalloid to those atoms.", "Electrons between the atoms, as in an electride, count as an atom's unless the density has a maximum there.", "The values leave out spin–orbit coupling."], "structure": {"cell": {"a": 4.743, "b": 5.557, "c": 4.95, "beta": 92.72}, "sites": [["Li", "2e", 0, 0.1652, 0.25], ["Os", "2f", 0.5, 0.6716, 0.25], ["O", "4g", 0.2396, 0.1347, 0.6156], ["O", "4g", 0.2985, 0.3915, 0.0629]], "relaxed_in": "r²SCAN", "starting_structure": "a calculated one from the Open Quantum Materials Database"}, "values": {"mean_charges_e": {"Li": 0.92, "Os": 2.73, "O": -0.91}, "charges_of_unlike_sites_e": {"O1": -0.85, "O2": -0.97}, "mean_basin_volumes_Å3": {"Li": 3.2, "Os": 9.6, "O": 13.1}}, "ground_state": {"method": "r²SCAN", "program": "our DFT code", "energy_above_hull_meV_per_atom": 15, "magnetic_order": "none"}, "run_times": {"this_property": ["Our DFT code, r²SCAN single point with Bader charges (12 atoms, 660 k-points): 7 s on 16 vCPUs (AMD EPYC)."]}}